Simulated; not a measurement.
{"formula": "VCr2Ge", "space_group": "Ama2", "property": "electric field gradients and quadrupole couplings", "method": {"name": "r²SCAN", "program": "dft", "known_error": "In our tests on 74 crystals, none a known magnet or with a U, 83 quadrupole couplings lay typically 10% from the measured ones, but small ones can be far off, and in four salts with nearly degenerate d orbitals Fe's Mössbauer splittings were mostly 1.6 to 3 times too large."}, "notes": ["The gradients are for atoms at rest. Vzz is the tensor's principal value of largest size. A coupling is the size of eQVzz/h, for the isotope's tabulated quadrupole moment Q (Stone, IAEA, INDC(NDS)-0833, 2021). A site's number counts its element's sites in the structure's order.", "The remaining notes are on the crystal's structure and ground state.", "r²SCAN puts the magnetic metals Cr, Fe and Co too low in energy beside many of their compounds, so one that has been made can seem unstable, most of all where that element is among its competing phases.", "r²SCAN can give a metal moments that are too large, or that the real one lacks, and can choose the wrong order."], "caution": "Some of these results are doubtful; see the notes after them.", "values": {"sites": {"V": {"Vzz_1e21_V_per_m2": -0.63, "asymmetry": 0.84, "Vzz_axis": "at 77° to its shortest bond (to Cr)", "isotope": "51V", "quadrupole_coupling_size_MHz": 0.792, "highest_NQR_line_MHz": 0.157}, "Cr1": {"Vzz_1e21_V_per_m2": 1.24, "asymmetry": 0.46, "isotope": "53Cr", "quadrupole_coupling_size_MHz": 4.48, "highest_NQR_line_MHz": 2.32}, "Cr2": {"Vzz_1e21_V_per_m2": 1.05, "asymmetry": 0.61, "isotope": "53Cr", "quadrupole_coupling_size_MHz": 3.82, "highest_NQR_line_MHz": 2.02}, "Ge": {"Vzz_1e21_V_per_m2": 1.57, "asymmetry": 0.28, "isotope": "73Ge", "quadrupole_coupling_size_MHz": 7.46, "highest_NQR_line_MHz": 1.24}}}, "structure": {"cell": {"a": 4.656, "b": 6.594, "c": 6.573}, "sites": [["V", "4b", 0.25, 0.1244, 0], ["Cr", "4a", 0, 0, 0.3728], ["Cr", "4b", 0.25, 0.3743, 0.2498], ["Ge", "4b", 0.25, 0.2473, 0.6245]], "relaxed_in": "r²SCAN", "starting_structure": "a calculated one from the Open Quantum Materials Database"}, "ground_state": {"method": "r²SCAN", "program": "dft", "energy_above_hull_meV_per_atom": 39, "magnetic_order": "ferrimagnetic"}, "notes_on_the_results": {"notes": ["By Löwdin's projections, V's d orbitals hold 4.02 electrons, and dxy + dx²−y² − (dxz + dyz)/2 − dz² is +0.02, with z along the axis of Vzz. These counts move charge from anions to cations, so they compare only between sites with like neighbours, and to about 0.03 electron. A positive imbalance makes Vzz more positive, but uneven p orbitals, which aren't counted, often outweigh it.", "At Cr1, Cr2 and Ge, a coarser mesh of k-points may change the gradient by up to a quarter, or by 0.04 × 10²¹ V/m² where it is small.", "The gradients are those of the magnetic state, whose order, uneven filling of the orbitals or slight distortion can give a site a gradient or an asymmetry that the structure's symmetry forbids. Where it makes a site's atoms differ, the largest is given. Vzz runs from +1.00 to +1.24 at Cr1. An NQR line leaves out the hyperfine field of that order, which would split it.", "Where the asymmetry is near 1, Vzz's sign and axis say little.", "The remaining notes are on the crystal's structure and ground state.", "The crystal lies 39 meV per atom above another structure of this formula, one built by analogy with a form of Mn₂VGe, in space group Fm-3m.", "In its magnetic order, a distortion shifts atoms by up to 0.02 Å, which is averaged out in the structure that is given."]}, "run_times": {"this_property": ["r²SCAN single point with electric field gradients, 2 runs (16 atoms, spin-polarised): 2.4 min (432 k-points) and 3.7 min (882 k-points) on 16 vCPUs (AMD EPYC).", "r²SCAN single point (16 atoms, 448 k-points, spin-polarised): 3.0 min on 16 vCPUs (AMD EPYC).", "Together these used 2.4 vCPU-hours."]}}